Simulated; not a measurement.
{"formula": "SrSiO3", "space_group": "C2/c", "property": "point defect", "of": {"defect": "Li on Sr's site", "site": ["Sr", "8f", 0.0869, 0.2404, 0.4991]}, "method": {"name": "DD-RSH-CAM supercell at one k-point, with the atoms held where r²SCAN left them after a search in PBEsol, and corrected for its size", "program": "VASP 6.6.1, with our DFT code for the band gap and the permittivities, and pydefect 0.10.1 for the correction", "known_error": "Four deep acceptors' levels were 0.4 to 1.2 eV deeper than measured."}, "notes": ["In our tests on nine oxides of Zn, Cd or main-group metals, DD-RSH-CAM's gap was always wider than the measured one, by 0.7 eV on average. So this gap may be too wide, and levels may lie nearer one edge or both than is given.", "The remaining notes are on the crystal's structure and ground state.", "The gap in r²SCAN is typically 20 to 30% too narrow, by our tests."], "caution": "Some of these results are doubtful; see the notes after them.", "structure": {"cell": {"a": 12.346, "b": 7.152, "c": 10.892, "beta": 111.61}, "sites": [["Sr", "4c", 0.25, 0.25, 0], ["Sr", "8f", 0.0869, 0.2404, 0.4991], ["Si", "4e", 0, 0.8316, 0.25], ["Si", "8f", 0.1239, 0.4579, 0.2463], ["O", "4e", 0, 0.3686, 0.25], ["O", "8f", 0.0472, 0.0654, 0.8892], ["O", "8f", 0.1067, 0.3105, 0.7482], ["O", "8f", 0.127, 0.4079, 0.105], ["O", "8f", 0.2224, 0.4059, 0.3846]], "relaxed_in": "r²SCAN", "starting_structure": "a measured one from the Crystallography Open Database"}, "values": {"host_band_gap_eV": 8.94, "stable_charges": [0, -1], "further_charges_may_be_stable": true, "transition_levels": [{"charges": "0/-1", "above_valence_band_eV": 2.9, "below_conduction_band_eV": 6.04}]}, "ground_state": {"method": "r²SCAN", "program": "our DFT code", "energy_above_hull_meV_per_atom": 0, "magnetic_order": "none"}, "notes_on_the_results": {"notes": ["Charges from +1 to −1 were calculated, in a supercell of 90 atoms whose images lie 10.9 Å apart. There, at one mean-value k-point, away from Γ, VASP relaxed seven defect structures with PBEsol, and then, with r²SCAN, the best at each charge that the defect held. A relaxation stops, often at its first step in the second functional, once it is predicted to gain under 4 meV more in the first or 8 meV in the second, and that gain is counted. One that runs out of steps may have up to 50 meV left. The size correction (after Kumagai and Oba) uses a static permittivity of 6.4 to 7.6 by axis. Of two sites it is on the one that is lowest at a charge of −1, by 0.12 eV in PBEsol. Its other charges were started only there, and on another site its levels may differ.", "VASP then ran DD-RSH-CAM on three of the defect's structures and on the perfect cell, with the atoms held. Those are the states that were stable in r²SCAN or might become so, and the hybrid hasn't tested any other charge. The valence-band top is the perfect cell's highest level, moved by r²SCAN's step from its k-point to the true top, and the gap of 8.9 eV is DD-RSH-CAM's by our DFT code. DD-RSH-CAM's share of exact exchange falls from 100% at short range to 38% at long range, which is the inverse of the crystal's electronic permittivity, and is half way between at 0.3 Å.", "As the Fermi level rises through the gap, the defect's charge goes from 0 to −1. (0/−1) lies 2.90 eV above the valence-band top and 6.04 eV below the conduction-band bottom. No positive state was found to be stable in the gap (but no starting structure put a second hole into the first one's distortion).", "Counting from the valence-band top, the study from r²SCAN's energies, in HSE06's gap of 6.4 eV, has (0/−1) at 1.91 eV. That puts (0/−1) 4.51 eV below HSE06's conduction-band bottom. That study's energy at a charge of 0 isn't plain r²SCAN's, whose self-interaction tends to spread a carrier. The trapped hole's energy is taken from its orbital, as calculated in the same structure without that carrier.", "At a charge of −1, it has 3 O at 1.92 to 2.77 Å, where Sr had 8 O at 2.45 to 2.74 Å (of which 5 O are now 2.88 to 3.61 Å away), and lies 0.8 Å off the site. At a charge of 0, with one unpaired electron and 88% of the atoms' spin on one O, it has 4 O at 1.92 to 2.66 Å, where Sr had 8 O at 2.45 to 2.74 Å (of which 4 O are now 3.36 to 3.71 Å away), and lies 1.0 Å off the site.", "At a charge of 0, DD-RSH-CAM leaves a force of 1.6 eV/Å, net of any in the perfect cell, on an atom, so that state might gain up to some tenths of an eV by relaxing. With self-interaction taken out, the study in r²SCAN traps a hole 1.91 eV from the valence-band top, at a charge of 0. Methods can differ by half an eV or more on such a carrier, even on one structure.", "Places off the site weren't searched at a charge of −1, and so small an ion may lie lower at one. Only the nearest neighbours are listed, so longer bonds may be left out."]}, "run_times": {"this_property": ["Our DFT code, r²SCAN DFPT permittivity and Born charges with their ground state (30 atoms, 24 k-points, further k-points of its own for the field's response): 17 s on 16 vCPUs (AMD EPYC).", "Our DFT code, RPA@r²SCAN dielectric matrix at one q-point with its ground state (30 atoms, 3 k-points, 1,865 empty bands, 150 eV screening cutoff): 88 s on 16 vCPUs (AMD EPYC).", "Our DFT code, DD-RSH-CAM single point (30 atoms, 15 k-points): 96 s on 16 vCPUs (AMD EPYC).", "Our DFT code, DD-RSH-CAM's screened stand-in single point with band energies (30 atoms, 15 k-points, bands at 1 k-point): 1.9 min on 16 vCPUs (AMD EPYC).", "Our DFT code, r²SCAN single point (30 atoms, 24 k-points): 13 s on 4 vCPUs (AMD EPYC).", "Our DFT code, HSE06 single point with band energies (30 atoms, 15 k-points, bands at 1 k-point): 87 s on 16 vCPUs (AMD EPYC).", "Our DFT code, r²SCAN single point with band energies (30 atoms, 48 k-points, bands at 4 k-points): 8 s on 16 vCPUs (AMD EPYC).", "Our DFT code, r²SCAN DFPT Γ-point phonons, permittivity and Born charges with their ground state (30 atoms, 24 k-points, further k-points of its own for the field's response): 66 s on 16 vCPUs (AMD EPYC).", "pydefect, finite-size charge corrections, 18 runs: 2 to 3 s each on 4 vCPUs, summing to 43 s.", "Its runs, timed or not, include those on the perfect crystal, and the semilocal search for the defect's structures."]}}